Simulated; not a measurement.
{"formula": "ZrNiC", "space_group": "P-62m", "property": "electric field gradients and quadrupole couplings", "method": {"name": "r²SCAN", "program": "our DFT code", "known_error": "In our tests on 74 crystals, 83 quadrupole couplings of various elements lay typically 10% from the measured ones, and within 25% four times in five, though small ones can be far off."}, "notes": ["The gradients are for atoms at rest. Vzz is the tensor's principal value of largest size. A coupling is the size of eQVzz/h, for the isotope's tabulated quadrupole moment Q (Stone, IAEA, INDC(NDS)-0833, 2021). A site's number counts its element's sites in the structure's order.", "The gradient at Ni is less sure than the known error says. In our repeats of gradients over 0.3 × 10²¹ V/m² that passed our other checks, our DFT code's and VASP's sizes differed by over a quarter at 17 of 48 sites of Ni and 12 of 44 of Ir, against 4% of all others."], "caution": "Some of these results are doubtful; see the notes after them.", "values": {"sites": {"Zr": {"Vzz_1e21_V_per_m2": 1.75, "asymmetry": 0.89, "isotope": "91Zr", "quadrupole_coupling_size_MHz": 7.43, "highest_NQR_line_MHz": 2.0}, "Ni": {"Vzz_1e21_V_per_m2": 2.25, "asymmetry": 0.93, "Vzz_axis": "at right angles to c", "isotope": "61Ni", "quadrupole_coupling_size_MHz": 8.8, "highest_NQR_line_MHz": 5.0}, "C1": {"Vzz_1e21_V_per_m2": 1.34, "asymmetry": 0.0}, "C2": {"Vzz_1e21_V_per_m2": -1.56, "asymmetry": 0.0}}}, "structure": {"cell": {"a": 5.966, "c": 3.336}, "sites": [["Zr", "3f", 0.4017, 0, 0], ["Ni", "3g", 0.7496, 0, 0.5], ["C", "1a", 0, 0, 0], ["C", "2d", "1/3", "2/3", 0.5]], "relaxed_in": "r²SCAN", "starting_structure": "a guess, made by putting other elements into a known structure and scaling its cell"}, "ground_state": {"method": "r²SCAN", "program": "our DFT code", "energy_above_hull_meV_per_atom": 327, "magnetic_order": "none"}, "notes_on_the_results": {"notes": ["By Löwdin's projections, Ni's d orbitals hold 8.79 electrons, and dxy + dx²−y² − (dxz + dyz)/2 − dz² is +0.09, with z along the axis of Vzz. These counts move charge from anions to cations, so they compare only between sites with like neighbours, and to about 0.03 electron. A positive imbalance makes Vzz more positive, but uneven p orbitals, which aren't counted, often outweigh it.", "At Zr, C1 and C2, a coarser mesh of k-points may change the gradient by up to a quarter, or by 0.04 × 10²¹ V/m² where it is small.", "Where the asymmetry is near 1, Vzz's sign and axis say little."]}, "run_times": {"this_property": ["Our DFT code, r²SCAN single point with electric field gradients (9 atoms, 4,704 k-points): 27 s on 16 vCPUs (AMD EPYC).", "Our DFT code, r²SCAN single point with electric field gradients (9 atoms, 2,299 k-points): 46 s on 4 vCPUs (AMD EPYC).", "Our DFT code, r²SCAN single point (9 atoms, 1,215 k-points): 35 s on 4 vCPUs (AMD EPYC).", "Together these used 13 vCPU-minutes."]}}